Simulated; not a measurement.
{"formula": "MnPt", "space_group": "P4/mmm", "property": "a calculation that gave no result", "of": {"calculation": "a search for hops corrected by DFT", "settings": {"ion": "Mn", "by": "interstitial", "directions": 1}}, "method": {"name": "a search for hops corrected by DFT, for the crystal as relaxed in r²SCAN", "program": "UPET 0.3.1, and the DFT code"}, "notes": ["The remaining notes are on the crystal's structure and ground state.", "r²SCAN can give a metal moments that are too large, or that the real one lacks, and can choose the wrong order.", "r²SCAN's large moments on Mn made several metals' volumes over 5% too large in our tests."], "structure": {"cell": {"a": 2.834, "c": 3.659}, "sites": [["Mn", "1a", 0, 0, 0], ["Pt", "1d", 0.5, 0.5, 0.5]], "relaxed_in": "r²SCAN", "starting_structure": "a measured one from the Crystallography Open Database"}, "ground_state": {"method": "r²SCAN", "program": "dft", "energy_above_hull_meV_per_atom": 0, "magnetic_order": "antiferromagnetic"}, "notes_on_the_results": {"notes": ["No barrier is given for interstitial Mn, since DFT didn't settle the saddle in 10 steps from the learned potential's structure. The search ran in the learned potential PET-OMat, in a supercell of 64 atoms that repeats every 10.9 Å, with the crystal's lattice held. The interstitial is neutral, since the crystal is a metal. As the potential relaxes it in this supercell, without DFT, the interstitial can rest in several forms. Form A is a pair of Mn atoms 1.95 Å apart that share one Mn site. Form B, which is 0.05 eV higher, is at (0.18, 0.50, 0.00), with 2 Mn at 2.02 Å and 4 Pt at 2.37 to 2.64 Å. Form C, which is 0.29 eV higher, is a pair of Mn atoms 1.83 Å apart that share one Mn site. In r²SCAN, form A is the lowest, and form B is 0.02 eV higher and form C is 0.23 eV higher. Energies are counted from the interstitial's lowest form, and the potential's values, in the same supercell, are in brackets. Those, and the lengths of the hops, come from structures that the potential relaxed and DFT didn't. The interstitial's hop calculated in r²SCAN is one from form A to form B, of 0.96 Å along ⟨110⟩, with its saddle at 0.29 eV (0.07). DFT's steps broke off before they had settled the saddle at 0.29 eV, so that energy is only the last step's, and is no result. The potential's own energies, on structures that it relaxed and DFT didn't, give 0.07 eV in this supercell. Taken as they stand, DFT's give a path in the ab plane at 0.29 eV. That figure comes from a run that broke down, so it is no result. For such a defect a potential can be much farther from DFT than for a simple ion in a salt. In the supercell the potential has 0.07 eV for the saddle that limits its own easiest path, and on the same structures, with no atom moved, a second potential, MACE-MPA-0, has −0.01 eV."]}, "run_times": {"this_calculation": ["The learned potential PET-OMat, relaxations and nudged elastic bands for an interstitial's hops (65 atoms, at least 8 paths, minima and saddles relaxed again with 257 atoms): 10 min on 16 vCPUs (AMD EPYC).", "The learned potential PET-OMat, finite-difference Hessian to precondition DFT's steps, 4 runs (65 atoms): 30 to 52 s each on 4 vCPUs, summing to 2.5 min.", "r²SCAN single point, 17 runs (65 atoms, 75 k-points, spin-polarised): 5.6 min to 3.8 h each on 16 vCPUs, summing to 16 h.", "r²SCAN single point, 3 runs (65 atoms, 75 k-points, spin-polarised): 21 to 23 min each on 32 vCPUs (AMD EPYC), summing to 66 min.", "Together these used 298 vCPU-hours."]}}